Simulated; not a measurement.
{"formula": "CrF2", "space_group": "P2_1/c", "property": "relaxed structure and ground state", "method": {"name": "revPBE", "program": "dft", "in_general": "The crystal is relaxed with density functional theory in a plane-wave PAW code, using revPBE, a GGA functional, with spin. DFT starts from a learned potential's guess (PET-MAD or PET-OMat) where that lies near the starting structure, and from the starting structure too where the guess goes far. A few collinear magnetic orders are tried wherever a moment survives, and the relaxation keeps the starting symmetry unless such an order lowers it. All this is at 0 K, for perfectly ordered crystals, without zero-point energy, spin–orbit coupling, a Hubbard U or long-range dispersion forces."}, "values": {"volume_Å3_per_atom": 15.37, "density_g_per_cm3": 3.24, "formation_energy_eV_per_atom": -2.18, "band_gap_eV": 1.78, "least_direct_gap_eV": 1.85, "magnetic_order": "antiferromagnetic", "net_spin_moment_μB_per_formula_unit": 0.0, "largest_atomic_spin_moment_μB": 3.02}, "structure": {"cell": {"a": 3.952, "b": 4.786, "c": 5.558, "beta": 118.7}, "sites": [["Cr", "2a", 0, 0, 0], ["F", "4e", 0.2079, 0.209, 0.7905]], "relaxed_in": "revPBE", "starting_structure": "a measured one from the Crystallography Open Database", "before_relaxation": {"space_group": "P2_1/c", "cell": {"a": 3.505, "b": 4.718, "c": 5.561, "beta": 122.27}, "sites": [["Cr", "2a", 0, 0, 0], ["F", "4e", 0.253, 0.203, 0.797]]}}, "measured": ["Measured at an unlisted temperature: a = 3.505 Å, b = 4.718 Å, c = 5.561 Å and β = 122.27° (Wyckoff, Crystal Structures, volume 1, 1963; COD 9009095). The relaxed volume is 18.6% larger. In the measured cell, the relaxed fractional coordinates put every atom within 0.15 Å of its measured place."], "notes_on_the_results": {"notes": ["Relaxed CrF₂: space group P2_1/c, 6 atoms in the primitive cell, 15.37 Å³ per atom, 3.24 g/cm³", "Neighbours: Cr has 4 F at 1.99 Å [CrF₄ square]. F has 2 Cr at 1.99 Å (135° apart). The shortest Cr–Cr distance is 3.67 Å.", "The strongest bonds, judged by their lengths, form layers, and the shortest contact between those is Cr–F at 2.94 Å.", "Formation energy: −2.180 eV per atom, from antiferromagnetic bcc Cr (space group Im-3m) and F₂ molecules.", "Magnetism: antiferromagnetic, with no net moment. Spins are opposed in all of the Cr–Cr pairs at 3.67 Å and in none at 3.95 Å. The spins form alternating (001) layers, 2.4 Å apart. The moments within atomic spheres, whose radii are about 0.4 of each atom's shortest bond and so grow with it, are Cr ±3.02 μB.", "This is the lowest state found from 15 collinear starts. On the structure relaxed from parallel spins, rougher runs with fewer k-points give the states these energies in meV per Cr, by the share of Cr–Cr pairs that are opposed: this order (all at 3.67 Å, none at 3.86 Å and none at 4.79 Å), −3.0; half at 3.67 Å, none at 3.86 Å and all at 4.79 Å, −1.8; all at 3.67 Å, all at 3.86 Å and none at 4.79 Å, −1.4; half at 3.67 Å, none at 3.86 Å and none at 4.79 Å, −1.3; parallel, 0. With each relaxed and with the full k-points, this state lies 4.8 meV per Cr below parallel spins. The list leaves out further states, from +1.6 up.", "Band gap (revPBE): 1.78 eV, indirect, from the zone-boundary point k = (0, 0, 0.5) to the zone-boundary point k = (0, 0.5, 0.5). The least direct gap is 1.85 eV, at a point near k = (0.1, 0.42, −0.49). Here k is in the reciprocal axes of the conventional cell."]}, "run_times": {"this_calculation": ["revPBE single point, 23 runs (spin-polarised): from 4 s (6 atoms, 60 k-points, light settings) to 7 s (12 atoms, 120 k-points, light settings) on 4 vCPUs, summing to 2.1 min.", "revPBE relaxation, 3 runs (6 atoms, spin-polarised): from 10 s (192 k-points, 2 steps) to 21 s (210 k-points, 10 steps) on 4 vCPUs, summing to 42 s.", "revPBE relaxation, 2 runs (6 atoms, 400 k-points, spin-polarised, 2 steps): 6 to 9 s each on 16 vCPUs.", "revPBE single point with band energies (6 atoms, 400 k-points, bands at 292 k-points, spin-polarised): 6 s on 16 vCPUs (AMD EPYC).", "revPBE single point with band energies (6 atoms, 400 k-points, bands at 61 k-points, spin-polarised): 14 s on 4 vCPUs (AMD EPYC).", "Together these used 18 vCPU-minutes."]}}